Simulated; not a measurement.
{"formula": "Sr2CoWO6", "space_group": "C2/m", "property": "phonon spectrum", "method": {"name": "harmonic phonons by finite displacements in r²SCAN+U", "program": "Our DFT code for the forces and phonopy 4.13 for the interpolation, with our own scripts for the force constants and sums", "known_error": "In our tests of r²SCAN, 11 of 136 crystals with a measured structure had an imaginary mode, and in 7 crystals whose lowest mode was at 20i to 73i cm⁻¹, VASP's lay within 9 cm⁻¹ of it."}, "notes": ["The force constants are from frozen waves at 6 distinct wavevectors, on a superlattice that is at least 11 Å across.", "The LO–TO splitting is from Born charges and ε∞ found by perturbation theory in our DFT code with PBEsol+U, on the crystal as relaxed in PBEsol+U, with a U of 3.32 eV on Co and 6.2 eV on W, so the longitudinal modes and the highest frequency are less sure than the rest.", "The zone's boundary is listed only where a wave doubles the cell.", "The dispersion's lines are in the reciprocal axes of the conventional cell, and run from Γ up to the wave that doubles the primitive cell. A point with * is interpolated, which is least sure for the lowest branches, and can make a real mode imaginary. At ζ = 0 the longitudinal modes have their shift for that direction. A mode with * that lies below the lowest calculated one may be the interpolation's own error.", "A negative frequency is an imaginary one.", "Wavevectors q are in the reciprocal axes of the conventional cell.", "The values leave out spin–orbit coupling.", "The remaining notes are on the crystal's structure and ground state.", "A measured crystal that otherwise matches it is reported with a distortion to a lower symmetry, which the calculated one lacks.", "In our tests on oxides, the gap in r²SCAN with a U missed measured ones by 0.5 eV on average, and was about as often too wide as too narrow.", "r²SCAN+U can choose the wrong magnetic order, or give one to a crystal that really has none."], "caution": "Some of these results are doubtful; see the notes after them.", "values": {"has_imaginary_modes": true, "most_imaginary_frequency_cm-1": -50, "most_imaginary_at": "q = (1, 0, 0)", "highest_frequency_cm-1": 842, "optical_frequencies_at_gamma_cm-1": [46, 62, 123, 131, 134, 135, 142, 154, 188, 219, 233, 240, 241, 259, 290, 295, 310, 316, 427, 442, 452, 589, 592, 606, 607, 623, 842], "frequencies_at_zone_boundary_cm-1": {"q = (1, 0, 0)": [-50, 79, 84, 101, 117, 126, 134, 136, 146, 157, 205, 207, 210, 235, 257, 260, 286, 292, 363, 380, 384, 409, 442, 471, 582, 601, 606, 623, 745, 824], "q = (0, 0, 1/2)": [60, 79, 88, 103, 110, 117, 130, 144, 151, 168, 171, 199, 201, 230, 240, 248, 253, 310, 322, 331, 407, 423, 443, 476, 536, 548, 640, 644, 770, 831], "q = (1/2, 1/2, 0)": [64, 80, 94, 97, 112, 130, 137, 152, 162, 169, 180, 209, 232, 238, 240, 250, 255, 283, 327, 348, 413, 426, 430, 458, 537, 545, 640, 649, 770, 830], "q = (1, 0, 1/2)": [66, 83, 88, 98, 108, 121, 124, 135, 158, 174, 178, 194, 202, 231, 238, 253, 278, 284, 322, 344, 410, 425, 448, 471, 535, 541, 642, 644, 773, 831], "q = (1/2, 1/2, 1/2)": [80, 82, 86, 96, 103, 116, 130, 132, 138, 176, 207, 218, 224, 234, 238, 258, 274, 299, 369, 375, 392, 397, 444, 468, 587, 603, 606, 617, 749, 821]}, "dispersion_cm-1": {"(ζ, 0, 0)": {"ζ = 0": [0, 0, 0, 46, 62, 123, 131, 135, 142, 151, 155, 188, 229, 233, 241, 251, 259, 294, 295, 316, 425, 427, 442, 452, 589, 592, 606, 622, 737, 842], "ζ = 1/2*": [-46, 62, 90, 104, 108, 116, 131, 133, 137, 149, 162, 210, 228, 233, 240, 251, 275, 292, 314, 340, 414, 434, 438, 456, 584, 584, 603, 616, 750, 837], "ζ = 3/4*": [-51, 78, 90, 104, 114, 117, 137, 137, 148, 161, 178, 201, 225, 235, 250, 257, 287, 288, 340, 366, 398, 422, 440, 466, 582, 598, 601, 618, 748, 829], "ζ = 1": [-50, 79, 84, 101, 117, 126, 134, 136, 146, 157, 205, 207, 210, 235, 257, 260, 286, 292, 363, 380, 384, 409, 442, 471, 582, 601, 606, 623, 745, 824]}, "(0, ζ, 0)": {"ζ = 0": [0, 0, 0, 46, 62, 131, 134, 135, 142, 149, 154, 188, 219, 234, 240, 253, 259, 290, 311, 316, 414, 427, 442, 452, 589, 592, 607, 623, 736, 842], "ζ = 1/2*": [60, 78, 94, 104, 122, 127, 139, 142, 158, 164, 185, 216, 217, 223, 240, 271, 278, 288, 333, 336, 396, 432, 444, 454, 545, 586, 600, 656, 763, 829], "ζ = 1": [-50, 79, 84, 101, 117, 126, 134, 136, 146, 157, 205, 207, 210, 235, 257, 260, 286, 292, 363, 380, 384, 409, 442, 471, 582, 601, 606, 623, 745, 824]}, "(0, 0, ζ)": {"ζ = 0": [0, 0, 0, 46, 62, 123, 131, 135, 138, 142, 162, 188, 219, 233, 241, 253, 259, 291, 295, 312, 427, 436, 442, 452, 589, 592, 606, 616, 740, 842], "ζ = 1/24*": [-3, 10, 19, 49, 64, 123, 131, 134, 138, 141, 161, 189, 219, 233, 241, 254, 259, 291, 295, 312, 427, 436, 442, 453, 587, 590, 608, 618, 741, 842], "ζ = 1/4*": [36, 54, 94, 98, 115, 116, 128, 129, 130, 138, 145, 199, 222, 229, 239, 253, 263, 304, 308, 310, 419, 432, 441, 466, 557, 564, 628, 636, 753, 840], "ζ = 1/2": [60, 79, 88, 103, 110, 117, 130, 144, 151, 168, 171, 199, 201, 230, 240, 248, 253, 310, 322, 331, 407, 423, 443, 476, 536, 548, 640, 644, 770, 831]}}, "density_of_states": {"bin_width_cm-1": 50, "percent_of_modes": [1, 11, 16, 8, 14, 8, 6, 4, 7, 5, 2, 5, 7, 0, 0, 3, 3], "percent_imaginary": 0.2}, "mean_frequency_cm-1": null, "zero_point_energy_meV_per_atom": null, "vibrational_entropy_J_per_K_mol_atoms": null, "isochoric_heat_capacity_J_per_K_mol_atoms": null}, "measured": ["Measured on Sr2CoWO6 (I4/m): highest zone-centre phonon 850 cm⁻¹ (powder, 295 K, unpolarised Raman scattering)."], "structure": {"cell": {"a": 9.719, "b": 5.596, "c": 5.647, "beta": 125.54}, "sites": [["Sr", "4i", 0.2512, 0, 0.7467], ["Co", "2a", 0, 0, 0], ["W", "2d", 0, 0.5, 0.5], ["O", "4i", 0.2608, 0, 0.2042], ["O", "8j", 0.03, 0.2595, 0.2917]], "relaxed_in": "r²SCAN+U (U = 2.3 eV on Co and 3 eV on W)", "starting_structure": "a calculated one from the Materials Project"}, "ground_state": {"method": "r²SCAN+U", "program": "our DFT code", "energy_above_hull_meV_per_atom": 0, "magnetic_order": "antiferromagnetic"}, "notes_on_the_results": {"notes": ["There are imaginary modes at 1 of the 6 wavevectors that were calculated. The lowest calculated mode is 50i cm⁻¹ at the zone-boundary point q = (1, 0, 0). It has 60% of its kinetic energy on O and 40% on Sr. O moves furthest. So the crystal would distort at 0 K, unless zero-point motion prevents it. Heat can make such a structure stable, which harmonic phonons can't show.", "The optical frequencies at Γ are without the shift of the longitudinal modes, which takes none above the highest.", "The sums over the modes don't count as values, since they need every mode to be real. With every imaginary mode, which is 0.2% of all, taken as a real one of the same size, the sums over the zone give a mean frequency of 314 cm⁻¹, a zero-point energy of 58.5 meV per atom, and at 298 K an entropy of 23.4 and a heat capacity of 20.0 J/(K·mol of atoms). The lowest gap in the spectrum runs from 476 to 535 cm⁻¹.", "The forces are those of its calculated antiferromagnetic order at 0 K."]}, "run_times": {"this_property": ["Our DFT code, r²SCAN+U single point, 85 runs (spin-polarised): from 16 s (20 atoms, 64 k-points) to 2.9 min (40 atoms, 32 k-points) on 16 vCPUs, summing to 84 min.", "Our DFT code, PBEsol+U single point, 4 runs (20 atoms, spin-polarised): from 10 s (24 k-points, light settings) to 20 s (32 k-points) on 4 vCPUs, summing to 60 s.", "Our DFT code, PBEsol+U single point (20 atoms, 192 k-points, spin-polarised): 18 s on 16 vCPUs (AMD EPYC).", "Our DFT code, PBEsol+U search for the lowest filling of the orbitals, 2 runs (20 atoms, 15 k-points, spin-polarised, light settings): 7 to 79 s each on 4 vCPUs.", "Our DFT code, PBEsol+U relaxation (20 atoms, 32 k-points, spin-polarised, 5 steps): 13 s on 16 vCPUs (AMD EPYC).", "Our DFT code, PBEsol+U single point with band energies, 3 runs (20 atoms, 192 k-points, spin-polarised): from 15 s (bands at 10 k-points) to 27 s (bands at 91 k-points) on 16 vCPUs (AMD EPYC), summing to 65 s.", "Our DFT code, PBEsol+U DFPT permittivity and Born charges with their ground state (20 atoms, 64 k-points, further k-points of its own for the field's response, spin-polarised): 2.8 min on 16 vCPUs (AMD EPYC).", "phonopy, phonon spectrum and thermal properties from given force constants (10 atoms): 5 s on 4 vCPUs (AMD EPYC).", "phonopy, phonon density of states from given force constants (10 atoms): 3 s on 4 vCPUs (AMD EPYC).", "phonopy, phonon dispersion from given force constants (10 atoms): 1 s on 4 vCPUs (AMD EPYC).", "Together these used 24 vCPU-hours."]}}